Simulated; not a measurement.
{"title": "Oxidant's insertion, on α-cristobalite SiO₂(101) with 4.9 single silanols per nm²: first SiMe₂(NMe₂)₂ binds at O–H and loses NMe₂ as HNMe₂; and in this step O₃ enters the grafted atom's bond to Me", "sort": "oxidant's insertion", "process": "Steps of this sort occur in a co-reactant's half-cycle of atomic layer deposition. These molecules and this surface are one of many combinations that were calculated for comparison, and need not be a working process.", "equation": "O–SiMe₂(NMe₂)* + O₃ → O–SiMe(NMe₂)(OOOMe)*", "notation": "A star marks what is bound to the surface. The atoms before a grafted atom count the surface's hydrogens that its ligands have taken, and it may be bonded to more. Me is methyl and NMe₂ is dimethylamido.", "surface": "α-cristobalite SiO₂(101) with 4.9 single silanols per nm², carrying the product of O–H* + SiMe₂(NMe₂)₂ → O–SiMe₂(NMe₂)* + HNMe₂. Its Si atom is bonded to one O of the face's own", "molecules": ["SiMe₂(NMe₂)₂, bis(dimethylamino)dimethylsilane", "O₃, ozone"], "series": [{"series": "on α-cristobalite SiO₂(101) with 4.9 single silanols per nm²: first Si(NMe₂)₂L₂ binds at O–H and loses NMe₂ as HNMe₂; and in this step O₃ enters the grafted atom's bond to L", "what_changes": "the ligand L", "here": "Me"}, {"series": "on α-cristobalite SiO₂(101) with 4.9 single silanols per nm²: first a precursor of Si binds at O–H and loses NMe₂ as HNMe₂; and in this step O₃ enters the grafted atom's bond to Me", "what_changes": "the rest of the precursor", "here": "SiMe₂(NMe₂)₂"}], "method": {"slab": "The slab was cut from the bulk crystal, with two sheets of tetrahedra. Its lowest layers are held at the bulk's places, and their cut bonds are capped with H. Its top was annealed with the learned potential PET-MAD-S 1.6, and r²SCAN+rVV10 then chose among several forms. The cell has r²SCAN+rVV10's own lattice constants. For this record DFT relaxed all but the 40 held atoms of the slab's 129 (Si₃₃C₄H₂₇NO₆₄), in a periodic cell of 12.86 by 12.86 Å at 99° (1.63 nm²) that is 27.5 Å high.", "dft": "Plane-wave PAW DFT in our DFT code, with a cutoff of 540 eV (around which the plane waves fade out), the Γ point alone, Gaussian smearing of 0.01 eV and a dipole correction. Each gas is one molecule in a box, at the same cutoff. Structures were converged on r²SCAN+rVV10's own forces, to 0.03 eV/Å unless a doubt says otherwise, by our optimiser, in which a learned potential only chooses the next point. Each energy is then a single point with a search for lower electronic states, magnetic ones included. The values in HSE06-D3(BJ), rev-vdW-DF2, RPBE and ωB97M-V are such single points on r²SCAN+rVV10's structures, and not those methods' own minima or saddles. RPBE has no dispersion term, so can put a state that dispersion binds, as it does a large adsorbed molecule, far too high.", "search": "Paths were searched with the potential PET-MAD (PET-MAD-S 1.6, learned from r²SCAN without spin), with D3(BJ) added. From 2 choices of reacting atoms it relaxed 286 poses with the bonds half made, tried to climb from 6 of them to saddles, and drove the bonds from 78 other starts, and found 16 paths, repeats included. A second learned potential made 119 further searches for saddles and relaxed 200 poses of the adsorbed gas. 4 of the lowest paths were then tried in DFT. A path, or another reaction altogether, may exist.", "zero_point_terms": "They are harmonic, from the vibrations of 14 atoms at and around the reacting bonds, with all the others held. Each is for r²SCAN+rVV10's own states, and needn't suit a method whose value is between others."}, "known_errors": ["This sort of step hasn't been checked against measurements. Where 17 of our saddles' energies from the gas were set against experiments, mostly for small molecules on silicon and metals, r²SCAN+rVV10 was off by 0.38 eV on average (70% of their mean size), and too low in 16. On the same structures the error was 0.30 eV (55%) in rev-vdW-DF2, 0.28 eV (51%) in RPBE.", "In 97 random steps of this kind, searched with one potential, a second search with twice the tries found a path more than 0.1 eV lower, or one with no barrier, in 16, where barriers averaged 0.9 eV. Three slower ones hadn't ended, and neither search can find a mechanism that wasn't among its routes.", "On our structures, mostly of non-metals, VASP's single points repeated 133 of r²SCAN+rVV10's barriers to 0.008 eV on average (1% of their mean size), and 159 reaction energies to 0.012 eV (1%). A finer k-mesh moved such values by under 0.01 eV on average (under 1%), and by 0.17 eV at most.", "Energies are electronic ones, extrapolated to no smearing, with no zero-point, thermal or entropy terms and no spin–orbit coupling. They hold for this slab and coverage, and the slab's size wasn't varied for this case."], "doubts": ["Ozone is partly a diradical, which one determinant describes poorly, so its barriers are less sure than the others'."], "reacting_bonds": {"where_the_product's_search_began": "with an end oxygen going to each atom", "bonds_to_form": ["Si112–O130", "C117–O132"], "bonds_to_break": ["Si112–C117"]}, "outcome": "No path for this step was found, so the barrier is unknown. One search ended thus: “The search hadn't ended after 540 DFT calculations.” The surface after the step is the product that the potential put first, relaxed by DFT. The lowest product found is another.", "values": [{"quantity": "barrier", "definition": "No path was found.", "eV": null}, {"quantity": "adsorption energy", "definition": "The energy of the adsorbed complex less that of the reactants apart. It's negative where the gas binds, before it reacts. Only places near the reacting sites were searched.", "eV": {"r²SCAN+rVV10": -0.31, "HSE06-D3(BJ)": -0.17, "rev-vdW-DF2": -0.22, "RPBE": 0.26}, "agreement": "The slab's 3 methods with dispersion agree on the sign, and span 0.14 eV, or 45% of r²SCAN+rVV10's value. RPBE, without dispersion, has the opposite sign to r²SCAN+rVV10.", "zero_point_term_to_add_eV": {"r²SCAN+rVV10": 0.02}}, {"quantity": "reaction energy", "definition": "The energy of the surface after the step less that of the reactants apart. It's negative where the step releases energy.", "eV": {"r²SCAN+rVV10": -2.96, "HSE06-D3(BJ)": -2.89, "rev-vdW-DF2": -2.67, "RPBE": -1.98, "ωB97M-V": -3.15}, "agreement": "The slab's 4 methods with dispersion agree on the sign, and span 0.48 eV, or 16% of r²SCAN+rVV10's value. RPBE, without dispersion, has the same sign as r²SCAN+rVV10.", "zero_point_term_to_add_eV": {"r²SCAN+rVV10": 0.16}}, {"quantity": "reaction energy to the lowest product found", "definition": "The same equation's energy, to the lowest product of a separate search over sites and conformers, which a learned potential proposed and DFT relaxed. No path to that product was calculated. This case's series take this value. Its route or site, before it relaxed: with an end oxygen going to each atom. In it Si112 is bonded to O105, O130, N122 and C117; C113 is bonded to H115, H114, H116 and O132; O130 is bonded to O131 and Si112; O132 is bonded to O131 and C113.", "eV": {"r²SCAN+rVV10": -3.09, "HSE06-D3(BJ)": -3.0, "rev-vdW-DF2": -2.76, "RPBE": -2.14, "ωB97M-V": -3.3}, "agreement": "The slab's 4 methods with dispersion agree on the sign, and span 0.54 eV, or 17% of r²SCAN+rVV10's value. RPBE, without dispersion, has the same sign as r²SCAN+rVV10."}], "states": {"about": "All of these are r²SCAN+rVV10's, unless a key names another method. An atom's number is its place in the cell, and a bonded neighbour is any atom within about 1.3 times the sum of the covalent radii, which at a saddle can be a mere contact. Energies count from the surface before the step, with any arriving gas far away. Atoms' moments are Hirshfeld's. A slab's gap and edges are those of the whole thin slab at its k-points, surface states and underside included, so they aren't the material's own. Where a molecule has no bound empty level, its LUMO is a state of its box. The dipole is the whole cell's, and is positive where its positive end is on top.", "in_order": [{"state": "the surface before the step", "is": "a minimum", "lengths_Å": {"Si112–C117": 1.85}, "bonded_neighbours_Å": {"Si112": "O105 1.64, N122 1.76, C113 1.85, C117 1.85", "C117": "H119 1.09, H118 1.09, H120 1.09, Si112 1.85"}, "bader_charges_e": {"Si112": 3.11, "C117": -0.76}, "gap_eV": {"r²SCAN+rVV10": 5.12, "HSE06-D3(BJ)": 5.95}, "band_edges_from_the_vacuum_eV": {"r²SCAN+rVV10": {"highest_filled": -6.12, "lowest_empty": -1.0}, "HSE06-D3(BJ)": {"highest_filled": -6.81, "lowest_empty": -0.86}}, "dipole_e_Å": 0.48}, {"state": "the arriving gas", "is": "a molecule of O₃", "bonded_neighbours_Å": {"O130": "O131 1.27", "O132": "O131 1.27"}, "bader_charges_e": {"O130": -0.1, "O132": -0.1}, "moments_muB": {"molecule": 0.0, "O130": 0.34, "O132": -0.34}, "homo_lumo_gap_eV": {"r²SCAN+rVV10": 2.37, "HSE06-D3(BJ)": 4.42}}, {"state": "the adsorbed complex", "is": "a minimum off the path, the lowest that was found with the gas whole, which may lie at another site", "energy_eV": -0.31, "lengths_Å": {"O130–Si83": 3.21, "O130–O77": 2.9}, "bonded_neighbours_Å": {"O77": "Si83 1.61, Si53 1.62", "Si83": "O77 1.61, O87 1.62, O59 1.62, O107 1.63", "O130": "O131 1.26"}, "bader_charges_e": {"O77": -1.68, "Si83": 3.35, "O130": -0.11, "sum over the atoms from the gas": -0.03}, "moments_muB": {"cell": 0.0, "O132": -0.29, "O130": 0.29}, "gap_eV": {"r²SCAN+rVV10": 0.68, "HSE06-D3(BJ)": 2.34}, "dipole_e_Å": 0.45}, {"state": "the surface after the step", "is": "a minimum", "energy_eV": -2.96, "lengths_Å": {"Si112–O130": 1.66, "C117–O132": 1.43, "Si112–C117": 3.72}, "bonded_neighbours_Å": {"Si112": "O105 1.63, O130 1.66, N122 1.74, C113 1.84", "C117": "H118 1.09, H120 1.09, H119 1.09, O132 1.43", "O130": "O131 1.51, Si112 1.66", "O132": "O131 1.39, C117 1.43"}, "bader_charges_e": {"Si112": 3.19, "C117": 0.49, "O130": -0.89, "O132": -0.5, "sum over the atoms from the gas": -1.46}, "gap_eV": {"r²SCAN+rVV10": 4.54, "HSE06-D3(BJ)": 5.98}, "band_edges_from_the_vacuum_eV": {"r²SCAN+rVV10": {"highest_filled": -6.66, "lowest_empty": -2.12}, "HSE06-D3(BJ)": {"highest_filled": -7.38, "lowest_empty": -1.41}}, "dipole_e_Å": -0.06}]}, "structures": {"about": "Positions in Å of the reacting groups and the atoms that hold them, with the vacuum along +z. The slab is periodic in its plane, so two bonded atoms may be printed a cell apart. The minima and saddles are r²SCAN+rVV10's.", "the surface before the step": "O105 4.87 11.58 14.19; Si112 4.33 11.88 15.71; C113 4.10 13.70 15.97; C117 5.55 11.12 16.88; H118 6.51 11.63 16.82; H119 5.72 10.07 16.64; H120 5.21 11.18 17.92; N122 2.76 11.07 15.82", "the surface after the step": "O105 4.87 11.64 14.22; Si112 4.27 12.04 15.69; C113 4.01 13.86 15.83; C117 7.92 11.39 15.50; H118 8.88 10.87 15.53; H119 8.01 12.33 14.94; H120 7.17 10.74 15.05; N122 2.79 11.13 15.87; O130 5.27 11.45 16.87; O131 6.44 12.40 16.94; O132 7.60 11.64 16.87"}, "run_times": ["search for the lowest product with the learned potential PET-MAD and D3(BJ), 2 runs (132 to 139 atoms): 715 to 748 s each on 16 vCPUs (AMD EPYC, Intel Xeon).", "first guesses at the step's saddles with the learned potential PET-MAD and D3(BJ), 3 runs (132 to 139 atoms): 465 to 710 s each on 16 vCPUs (AMD EPYC).", "relaxations with a learned potential, and not DFT, 4 runs (129 to 132 atoms): 19 to 60 s each on one shared H100.", "checks of the proposed structures with the learned potential PET-MAD and D3(BJ), 4 runs (132 to 139 atoms): 34 to 238 s each on 8 vCPUs (AMD EPYC).", "r²SCAN+rVV10 relaxation in our DFT code, with the learned potential PET-MAD choosing the steps, 18 runs (112 to 132 atoms): 32 to 986 s each on 16 vCPUs (AMD EPYC, Intel Xeon).", "r²SCAN+rVV10 single point in our DFT code, with a search for lower electronic states, 18 runs (112 to 132 atoms): 43 to 574 s each on 16 vCPUs (AMD EPYC, Intel Xeon).", "r²SCAN+rVV10 relaxation of a molecule in our DFT code, with the learned potential PET-MAD choosing the steps, 3 runs (3 to 27 atoms): 18 to 55 s each on 8 vCPUs (AMD EPYC).", "r²SCAN+rVV10 single point of a molecule in our DFT code, with a search for lower electronic states, 3 runs (3 to 27 atoms): 31 to 55 s each on 8 vCPUs (AMD EPYC).", "search for the step's paths with the learned potential PET-MAD and D3(BJ), 2 runs (132 atoms): 12,673 to 23,017 s each on 16 vCPUs (AMD EPYC).", "searches for saddles and their ends with a learned potential, and not DFT, 6 runs (132 atoms): 10 to 518 s each on one shared H100.", "turning groups about their bonds, with no energies, 2 runs: 3 s each on 4 vCPUs (AMD EPYC).", "r²SCAN+rVV10 search for saddles and their ends in our DFT code, with the learned potential PET-MAD choosing the steps, 2 runs (132 atoms): 26,012 to 48,102 s each on 16 vCPUs (Intel Xeon, Intel Xeon 6975P-C).", "rev-vdW-DF2 single point in our DFT code, with a search for lower electronic states, 5 runs (129 to 132 atoms): 53 to 195 s each on 16 vCPUs (AMD EPYC, Intel Xeon).", "RPBE single point in our DFT code, with a search for lower electronic states, 5 runs (129 to 132 atoms): 36 to 89 s each on 16 vCPUs (AMD EPYC, Intel Xeon).", "HSE06-D3(BJ) single point in our DFT code, with a search for lower electronic states, 3 runs (132 atoms): 179 to 548 s each on 16 vCPUs (AMD EPYC, Intel Xeon).", "ωB97M-V single point in our DFT code, with a search for lower electronic states, 2 runs (132 atoms): 770 to 785 s each on 16 vCPUs (AMD EPYC).", "rev-vdW-DF2 single point of a molecule in our DFT code, with a search for lower electronic states (3 atoms): 19 s on 8 vCPUs (AMD EPYC).", "RPBE single point of a molecule in our DFT code, with a search for lower electronic states (3 atoms): 10 s on 8 vCPUs (AMD EPYC).", "HSE06-D3(BJ) single point of a molecule in our DFT code, with a search for lower electronic states (3 atoms): 12 s on 8 vCPUs (AMD EPYC).", "ωB97M-V single point of a molecule in our DFT code, with a search for lower electronic states (3 atoms): 31 s on 8 vCPUs (AMD EPYC).", "HSE06-D3(BJ) single point in our DFT code, with a search for lower electronic states (129 atoms): 14 s on one H200.", "ωB97M-V single point in our DFT code, with a search for lower electronic states (129 atoms): 25 s on one H200.", "r²SCAN+rVV10 force constants by finite differences in our DFT code, 4 runs (129 to 132 atoms): 640 to 7,630 s each on 16 vCPUs (AMD EPYC, Intel Xeon).", "r²SCAN+rVV10 force constants by finite differences in our DFT code (3 atoms): 103 s on 8 vCPUs (AMD EPYC).", "HSE06-D3(BJ) single point in our DFT code, with a search for lower electronic states (132 atoms): 22 s on one H100."]}